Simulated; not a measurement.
{"formula": "C6H6N6S", "space_group": "P2_1/c", "property": "effective masses", "method": {"name": "r²SCAN+rVV10 without spin–orbit coupling or phonons, as the bare bands' conductivity masses, averaged over each edge's carriers at 300 K", "program": "The DFT code and BoltzTraP2 26.3.1"}, "notes": ["A carrier's mass is the harmonic mean over directions.", "The distance to the next band is the least at one k-point, among the states within 0.1 eV of the edge.", "Values are capped at 50 mₑ. A heavier mass is only rough, and the interpolation's noise can make it far too light.", "Coordinates of k are in the reciprocal axes of the conventional cell.", "The remaining notes are on the crystal's structure and ground state.", "In a crystal of molecules, the gap in r²SCAN+rVV10 was typically 35 to 45% narrower than by G₀W₀ in our tests."], "values": {"electron_mass_mₑ": 4.7, "electron_masses_by_direction_mₑ": {"along b": 4.0, "at 2° from a": 4.5, "at 2° from the normal to the ab plane": 6.3}, "electron_density_of_states_mass_mₑ": 5.9, "effective_density_of_conduction_states_at_300_K_per_cm3": 3.6e+20, "conduction_bottom_at": "zone-boundary point k = (0.5, 0.5, 0)", "distance_to_the_next_conduction_band_eV": 0.0, "hole_mass_mₑ": 18, "hole_masses_by_direction_mₑ": {"along b": 7.8, "along c": 45, "normal to the bc plane": "over 50"}, "hole_density_of_states_mass_mₑ": 17, "effective_density_of_valence_states_at_300_K_per_cm3": 1.7e+21, "valence_top_at": "zone-boundary point k = (0, 0.5, 0)", "distance_to_the_next_valence_band_eV": 0.0}, "structure": {"cell": {"a": 13.262, "b": 8.017, "c": 7.517, "beta": 101.63}, "sites": [["C", "4e", 0.0727, 0.0775, 0.315], ["C", "4e", 0.1512, 0.0106, 0.2412], ["C", "4e", 0.2537, 0.7461, 0.1472], ["C", "4e", 0.2766, 0.5802, 0.1818], ["C", "4e", 0.3421, 0.1054, 0.2904], ["C", "4e", 0.365, 0.5025, 0.6385], ["H", "4e", -0.0058, 0.035, 0.2986], ["H", "4e", 0.2253, 0.4762, 0.1846], ["H", "4e", 0.3181, 0.0367, 0.0095], ["H", "4e", 0.3658, 0.2327, 0.2681], ["H", "4e", 0.3857, 0.0635, 0.422], ["H", "4e", 0.4462, 0.0101, 0.1346], ["N", "4e", 0.1091, 0.2128, 0.4139], ["N", "4e", 0.2061, 0.2323, 0.408], ["N", "4e", 0.233, 0.1123, 0.3012], ["N", "4e", 0.3466, 0.6786, 0.6629], ["N", "4e", 0.3802, 0.5636, 0.2169], ["N", "4e", 0.4228, 0.7103, 0.2081], ["S", "4e", 0.1375, 0.6502, 0.5819]], "relaxed_in": "r²SCAN+rVV10", "starting_structure": "a measured one from the Crystallography Open Database"}, "ground_state": {"method": "r²SCAN+rVV10", "program": "dft", "energy_above_hull_meV_per_atom": 334, "magnetic_order": "none"}, "notes_on_the_results": {"notes": ["Two bands meet at the conduction bottom, to within 5 meV.", "The valence band comes within 0.02 eV of its top at the zone-boundary point k = (0.5, 0.5, 0) too.", "Holes, whose edge lies at the zone-boundary point k = (0, 0.5, 0): 7.77 mₑ along b, 45.3 along c and 80 normal to the bc plane, with a harmonic mean of 18.4. Their band comes within 0.02 eV of that edge at the zone-boundary point k = (0.5, 0.5, 0), where the gap counts as direct. Their density-of-states mass, with all bands and valleys, is 16.8 mₑ. Two bands meet at the edge, to within 5 meV.", "The remaining notes are on the crystal's structure and ground state.", "Its volume ends 7% smaller than in the measured structure from which it began. The calculation leaves out thermal and zero-point expansion."], "on_the_method": {"known_error": "We have no test on crystals of molecules or on bands as narrow as its electrons' and holes', whose masses depend strongly on the functional, and whose real carriers often hop as small polarons."}}, "run_times": {"this_property": ["r²SCAN+rVV10 single point with band energies, 6 runs (76 atoms, 12 k-points): from 7 s (bands at 1 k-point) to 4.4 min (bands at 320 k-points) on 16 vCPUs, summing to 8.2 min.", "BoltzTraP2, band interpolation and Boltzmann transport (76 atoms, 12 bands, 211 irreducible k-points): 4 s on 4 vCPUs (AMD EPYC).", "Together these used 2.2 vCPU-hours."]}}